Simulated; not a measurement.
{"formula": "CsRbKBi", "space_group": "F-43m", "property": "relaxed structure and formation energy", "method": {"name": "r²SCAN+rVV10", "program": "our DFT code"}, "notes": ["A learned potential took the relaxation's first steps, and DFT finished it. No distortion of lower symmetry was looked for, except any that an order of spins or orbitals brings, so the crystal may be unstable against one.", "The values with spin–orbit coupling rest on a further run, with no atom moved. All the others leave it out. In our tests on six compounds, our DFT code and VASP differed by 0.01 eV per atom on average in the coupling's effect on the formation energy.", "The hull is built from a list of measured and predicted phases of these elements, in the same method. Most of those were relaxed by a learned potential and then loosely by DFT, which in a few left the potential's cell as it was.", "Without spin–orbit coupling, which lowers free atoms of Tl, Pb, Bi and Po, the cohesive energy is too high.", "The formation energy is relative to bcc Cs, bcc Rb, bcc K and rhombohedral Bi.", "Our list of phases has no other structure of this formula, so none was compared.", "Its two gaps alone don't show whether spin–orbit coupling has inverted the bands.", "Without spin–orbit coupling, the gap in r²SCAN+rVV10 of a compound of Pb, Bi or Po can be far wider than the real one, as it is in PbTe and Bi₂Te₃.", "With spin–orbit coupling a gap in r²SCAN+rVV10 is usually too narrow, unless the bands are inverted, so it needn't be nearer the real one than the gap without."], "structure": {"cell": {"a": 8.823}, "sites": [["Cs", "4a", 0, 0, 0], ["Rb", "4c", 0.25, 0.25, 0.25], ["K", "4d", 0.75, 0.75, 0.75], ["Bi", "4b", 0.5, 0.5, 0.5]], "relaxed_in": "r²SCAN+rVV10", "before_relaxation": {"source": "a calculated one from the Open Quantum Materials Database", "space_group": "F-43m", "cell": {"a": 8.988}, "sites": [["Cs", "4a", 0, 0, 0], ["Rb", "4c", 0.25, 0.25, 0.25], ["K", "4d", 0.75, 0.75, 0.75], ["Bi", "4b", 0.5, 0.5, 0.5]]}}, "values": {"formation_energy_eV_per_atom": -0.538, "energy_above_hull_meV_per_atom": 1, "cohesive_energy_eV_per_atom": 1.81, "band_gap_eV": 1.01, "gap_is_direct": false, "least_direct_gap_eV": 1.04, "density_g_per_cm3": 4.51, "volume_Å3_per_atom": 42.92, "magnetic_order": "none", "formation_energy_with_spin_orbit_eV_per_atom": -0.523, "band_gap_with_spin_orbit_eV": 0.61, "least_direct_gap_with_spin_orbit_eV": 0.62, "dimensions_of_bonding": 3, "is_polar": false, "nearest_neighbours_Å": {"Cs–K": 3.82, "Cs–Rb": 3.82, "Rb–Bi": 3.82}, "neighbours": {"Cs": "4 Rb at 3.82 Å, 4 K at 3.82 Å and 6 Bi at 4.41 Å", "Rb": "4 Bi at 3.82 Å, 4 Cs at 3.82 Å and 6 K at 4.41 Å", "K": "4 Cs at 3.82 Å, 4 Bi at 3.82 Å and 6 Rb at 4.41 Å", "Bi": "4 Rb at 3.82 Å, 4 K at 3.82 Å and 6 Cs at 4.41 Å"}, "lowest_mixture_of_other_formulas": [{"formula": "CsK2Bi", "space_group": "Fm-3m", "share_of_atoms": 0.5, "formation_energy_eV_per_atom": -0.552, "structure_is_from": "the Materials Project"}, {"formula": "CsRb2Bi", "space_group": "Fm-3m", "share_of_atoms": 0.5, "formation_energy_eV_per_atom": -0.526, "structure_is_from": "the Materials Project"}], "energy_above_that_mixture_meV_per_atom": 1}, "notes_on_the_results": {"notes": ["No moments survive from a start with parallel spins.", "The band gap is indirect, from X to Γ. The least direct gap lies at Γ."], "on_the_method": {"known_error": "On compounds with a large volume per atom in our tests, it missed measured formation enthalpies by 0.06 eV per atom and volumes by 1.7% on average. Its competing phases and elements may have used any of our builds. Put on one zero, their energies agreed within 0.13 meV per atom in nine of ten, but about one magnetic run in fifty ended in another state."}}, "run_times": {"relaxation_and_ground_state": ["The learned potential PET-MAD, first guess at the structure, which DFT may not use (4 atoms): 12 s on 4 vCPUs (AMD EPYC).", "Our DFT code, r²SCAN+rVV10 single point, 2 runs (4 atoms, 4×4×4 k-mesh): 7 s and 11 s (spin-polarised) on 4 vCPUs (Intel Xeon).", "Our DFT code, r²SCAN+rVV10 relaxation, 2 runs (4 atoms): 11 s (5×5×5 k-mesh, 4 steps) and 12 s (6×6×6 k-mesh, 2 steps) on 4 vCPUs (Intel Xeon).", "Our DFT code, r²SCAN+rVV10 single point with band energies, 6 runs (4 atoms, 4×4×4 k-mesh): from 8 s (bands at 32 k-points) to 10 s (bands at 12 k-points) on 4 vCPUs (Intel Xeon), summing to 51 s.", "Our DFT code, r²SCAN+rVV10+SOC single point with band energies (4 atoms, 4×4×4 k-mesh, bands at 5 k-points): 9 s on 4 vCPUs (Intel Xeon).", "Our DFT code, r²SCAN+rVV10+SOC single point with band energies (4 atoms, 4×4×4 k-mesh, with a search for the band edges over many further k-points): 7 s on 16 vCPUs (Intel Xeon).", "Together these used 9.4 vCPU-minutes."]}}